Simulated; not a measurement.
{"formula": "Sr2Fe2OSe2F2", "space_group": "I4/mmm", "property": "altermagnetism and spin splitting", "method": {"name": "r²SCAN", "program": "dft", "known_error": "Its classing of a given order agreed with a second analysis for all 137 antiferromagnets in our tests, so it is as sure as the calculated order and structure."}, "notes": ["In the calculated order, spins are opposed in half of the Fe–Fe pairs at 2.88 Å and in half at 4.07 Å. The real crystal's pattern can be another.", "The remaining notes are on the crystal's structure and ground state.", "r²SCAN can choose the wrong magnetic order, or give one to a crystal that really has none.", "r²SCAN puts the magnetic metals Cr, Fe and Co too low in energy beside many of their compounds, so this crystal's energy above the hull may be too high."], "caution": "The crystal's structure or ground state is in some doubt; see the notes after the results.", "structure": {"cell": {"a": 4.069, "c": 18.755}, "sites": [["Sr", "4e", 0, 0, 0.1746], ["Fe", "4c", 0, 0.5, 0], ["O", "2a", 0, 0, 0], ["Se", "4e", 0, 0, 0.4042], ["F", "4d", 0, 0.5, 0.25]], "relaxed_in": "r²SCAN", "starting_structure": "a calculated one from the Materials Project"}, "values": {"is_altermagnet": false, "largest_spin_moment_within_a_sphere_μB": 3.22, "best_other_order_less_best_altermagnet_meV_per_magnetic_atom": -46}, "ground_state": {"method": "r²SCAN", "program": "dft", "energy_above_hull_meV_per_atom": 26, "magnetic_order": "antiferromagnetic"}, "notes_on_the_results": {"notes": ["It isn't an altermagnet, since a translation takes one spin's atoms to the other's, which makes the two spins' bands the same at every k-point. Of the orders that were searched, the best altermagnet lies 46 meV per Fe higher. That compares the best order of each sort on the structure and k-points of the search's rougher runs, and so leaves out what each gains by relaxing.", "The remaining notes are on the crystal's structure and ground state.", "Without a U, the gap in r²SCAN of a compound with moments on an open d shell can be several times too narrow."]}}